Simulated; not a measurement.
{"material": "amorphous Hf₀.₆Al₀.₄O₁.₃₁N₀.₃₃ on 4H-SiC", "family": "amorphous insulators on GaN and silicon carbide", "design": {"channel": "4H-SiC", "host": "Hf", "guest": "Al", "share": 0.4, "nitrogen": 0.2}, "what": "one cell of amorphous Hf₀.₆Al₀.₄O₁.₃₁N₀.₃₃", "formula": "Al17Hf25N13O56", "method": "Quenched from the melt with the learned potential PET-MAD, which also gave the vibrations, and relaxed with its cell in r²SCAN (our DFT code). The gap with vibrations is from one snapshot, so its difference from the gap at rest is noisy. A gap is at Γ. It passes over one filled level for every 20 anions, and up to as many empty ones that are spread over fewer than ten atoms. The optical permittivity is from r²SCAN in VASP.", "check_against_measurements": {"summary": "Barriers for holes were compared with 18 photoemission values from three groups, mostly of simple oxides on GaN. A change of insulator within one group's values was 0.63 eV off, against 1.03 eV for predicting no change, but among the metal oxides alone it was hardly better than predicting no change. Barriers for electrons failed the same check (1.6 eV off, no better than no change), and oxynitrides, the interface's own dipole and the other properties are unchecked.", "properties": {"barrier for holes": {"bar": "missed, with an error in a change of 0.63 eV, where 0.5 was allowed and predicting no change gives 1.03", "least_change_taken_as_resolved": "0.65 eV"}}, "failed": {"barrier for electrons": "an error in a change of 1.63 eV, against a bar of 0.50 and 1.60 for predicting no change"}}, "known_limit": "Against 12 measured cases on GaN and SiC, ten of this method's conduction edges were within about 0.8 eV, as often high as low. MgO's was about 3 eV too low, and that of an oxide of Al and Ti 1.5 eV too high. So a change in the barrier for electrons between insulators was no better than predicting none.", "caveats": ["By our own rule, a cell is partly crystallised if its cations' strongest Bragg peak is over half a perfect crystal's. Glassy ones have 0.15 to 0.4 of it, and some lie between.", "The hybrid's gaps of these glasses can miss those of real films by about 2 eV either way. Silica's is 9.9 eV against a measured 8.9 (Afanas'ev and Stesmans, 2000), and MgO's barriers on GaN are 2.3 eV for holes and 0.1 for electrons, against a measured 1.2 and 2.8 (Supardan and colleagues, 2019)."], "quench_ps": 13.8, "partly_crystallised": false, "density_g_cm3": 7.385, "optical_permittivity_zz": 4.101, "gap_ev": {"r2scan": 3.753, "hse06": 4.651, "dielectric_dependent_pbe0": 5.355, "dielectric_dependent_pbe0_with_vibrations": 5.005}, "cations": {"Al": {"anions_around": 4.294, "median_bond_angstrom": 1.808}, "Hf": {"anions_around": 6.44, "median_bond_angstrom": 2.141}}, "largest_force_left_ev_angstrom": 0.043, "structure_from_learned_potential": {"lattice_angstrom": [[11.017, 0.0, 0.0], [0.0, 11.017, 0.0], [0.0, 0.0, 11.017]], "sites_fractional": [["Al", 0.5121, 0.5231, 0.1107], ["N", 0.4654, 0.7855, 0.0723], ["N", 0.5861, 0.5905, 0.7697], ["Hf", 0.7057, 0.3987, 0.281], ["Hf", 0.4114, 0.5929, 0.6913], ["Hf", 0.0454, 0.6788, 0.1722], ["Hf", 0.1389, 0.9554, 0.2467], ["N", 0.4769, 0.756, 0.3347], ["O", 0.4718, 0.2127, 0.5101], ["O", 0.0866, 0.0015, 0.4153], ["Hf", 0.6246, 0.7389, 0.2042], ["N", 0.878, 0.3919, 0.2143], ["Hf", 0.5661, 0.7104, 0.9183], ["O", 0.7189, 0.0956, 0.5032], ["Hf", 0.1836, 0.7735, 0.7137], ["O", 0.4084, 0.4491, 0.4268], ["O", 0.9804, 0.0605, 0.8542], ["O", 0.2081, 0.3048, 0.6922], ["O", 0.7725, 0.3891, 0.949], ["O", 0.1002, 0.9258, 0.6459], ["Hf", 0.9192, 0.1905, 0.197], ["O", 0.1355, 0.3717, 0.185], ["O", 0.815, 0.7119, 0.244], ["O", 0.9733, 0.3537, 0.7892], ["O", 0.2245, 0.8876, 0.0756], ["O", 0.5744, 0.3793, 0.1386], ["Hf", 0.899, 0.6591, 0.8589], ["O", 0.9772, 0.8271, 0.8972], ["Al", 0.1466, 0.2531, 0.0545], ["O", 0.6398, 0.6181, 0.0655], ["Hf", 0.3824, 0.0983, 0.3644], ["N", 0.7543, 0.2894, 0.7149], ["O", 0.6724, 0.3477, 0.4453], ["Hf", 0.3332, 0.2886, 0.8467], ["Hf", 0.5625, 0.074, 0.8906], ["Hf", 0.4735, 0.2315, 0.0929], ["Hf", 0.3567, 0.889, 0.9449], ["Al", 0.6796, 0.0607, 0.2121], ["Al", 0.1047, 0.5636, 0.4894], ["O", 0.8442, 0.7655, 0.702], ["N", 0.3873, 0.5615, 0.218], ["O", 0.3344, 0.1267, 0.7299], ["N", 0.0878, 0.1043, 0.1313], ["Al", 0.2937, 0.5896, 0.9542], ["O", 0.56, 0.0638, 0.3332], ["O", 0.238, 0.5304, 0.6109], ["Hf", 0.4761, 0.8205, 0.5043], ["Al", 0.8935, 0.4314, 0.0546], ["O", 0.3937, 0.0661, 0.9708], ["O", 0.6529, 0.8362, 0.5538], ["O", 0.4469, 0.5372, 0.9671], ["Al", 0.8748, 0.6714, 0.3895], ["Al", 0.7754, 0.9393, 0.5136], ["O", 0.5233, 0.6306, 0.5396], ["Al", 0.8746, 0.403, 0.6677], ["O", 0.3188, 0.9553, 0.2768], ["N", 0.5218, 0.2671, 0.8945], ["Al", 0.082, 0.1598, 0.4657], ["N", 0.0126, 0.5821, 0.3406], ["O", 0.5788, 0.0839, 0.7015], ["O", 0.1981, 0.9277, 0.8443], ["O", 0.2389, 0.4598, 0.8741], ["Hf", 0.7076, 0.6607, 0.6291], ["Hf", 0.2974, 0.4048, 0.2659], ["O", 0.7006, 0.9005, 0.195], ["O", 0.1685, 0.7686, 0.2855], ["O", 0.5262, 0.8912, 0.8565], ["Hf", 0.6361, 0.3977, 0.82], ["O", 0.4043, 0.9844, 0.5252], ["Hf", 0.0715, 0.9595, 0.9937], ["Al", 0.6282, 0.1957, 0.4188], ["N", 0.3334, 0.7073, 0.8376], ["O", 0.8331, 0.9969, 0.6524], ["O", 0.7462, 0.0755, 0.8491], ["O", 0.0009, 0.4683, 0.5845], ["O", 0.0321, 0.1598, 0.6135], ["Hf", 0.3206, 0.3455, 0.5452], ["O", 0.8268, 0.1502, 0.0501], ["Al", 0.4464, 0.1, 0.6232], ["Al", 0.4831, 0.5822, 0.376], ["O", 0.0706, 0.6364, 0.7856], ["Al", 0.0264, 0.4085, 0.3079], ["N", 0.9944, 0.8612, 0.1488], ["Al", 0.0371, 0.8694, 0.506], ["O", 0.242, 0.1904, 0.4671], ["O", 0.2012, 0.6432, 0.0767], ["O", 0.993, 0.3082, 0.0157], ["O", 0.1772, 0.4272, 0.4121], ["Hf", 0.8411, 0.9182, 0.8133], ["O", 0.0033, 0.2529, 0.3642], ["O", 0.9428, 0.582, 0.0244], ["Hf", 0.1405, 0.0974, 0.7381], ["O", 0.7044, 0.2147, 0.2637], ["O", 0.3395, 0.7569, 0.6097], ["O", 0.5948, 0.0927, 0.077], ["N", 0.3847, 0.2436, 0.2548], ["Hf", 0.3351, 0.7499, 0.2021], ["O", 0.6203, 0.565, 0.2933], ["N", 0.8877, 0.8431, 0.4291], ["Al", 0.8582, 0.8792, 0.2522], ["O", 0.8146, 0.5365, 0.7415], ["O", 0.173, 0.1912, 0.8978], ["Al", 0.7298, 0.1294, 0.6639], ["O", 0.8473, 0.0416, 0.2717], ["O", 0.3095, 0.3026, 0.0363], ["O", 0.0991, 0.7214, 0.5435], ["Hf", 0.1142, 0.4546, 0.7398], ["O", 0.7443, 0.7742, 0.906], ["O", 0.7843, 0.59, 0.4899], ["Hf", 0.87, 0.2234, 0.8922], ["O", 0.4273, 0.4008, 0.7]]}, "structure_after_r2scan": {"lattice_angstrom": [[11.193, -0.008, 0.123], [-0.008, 10.665, -0.154], [0.123, -0.154, 11.303]], "sites_fractional": [["Al", 0.5081, 0.5193, 0.1095], ["N", 0.459, 0.7958, 0.0712], ["N", 0.5843, 0.5915, 0.7724], ["Hf", 0.6975, 0.3898, 0.2657], ["Hf", 0.4155, 0.5958, 0.6924], ["Hf", 0.0594, 0.6685, 0.1755], ["Hf", 0.1248, 0.9586, 0.2459], ["N", 0.4838, 0.7629, 0.3378], ["O", 0.4422, 0.2261, 0.5224], ["O", 0.1016, 0.998, 0.4229], ["Hf", 0.6312, 0.7442, 0.2122], ["N", 0.8738, 0.3946, 0.2142], ["Hf", 0.5632, 0.7153, 0.9247], ["O", 0.7339, 0.0831, 0.4896], ["Hf", 0.1872, 0.7704, 0.7126], ["O", 0.3968, 0.4604, 0.4292], ["O", 0.9792, 0.0669, 0.846], ["O", 0.205, 0.2968, 0.6944], ["O", 0.7699, 0.3801, 0.9563], ["O", 0.1064, 0.9278, 0.6488], ["Hf", 0.9362, 0.1893, 0.1961], ["O", 0.1297, 0.3802, 0.1856], ["O", 0.8021, 0.7156, 0.2662], ["O", 0.9698, 0.3527, 0.7948], ["O", 0.2194, 0.8918, 0.0747], ["O", 0.571, 0.3693, 0.1332], ["Hf", 0.8967, 0.6626, 0.8673], ["O", 0.963, 0.8365, 0.9027], ["Al", 0.1478, 0.2591, 0.0502], ["O", 0.6343, 0.6217, 0.0732], ["Hf", 0.3774, 0.1038, 0.3696], ["N", 0.7533, 0.2929, 0.7121], ["O", 0.6608, 0.3173, 0.4138], ["Hf", 0.3322, 0.2918, 0.8458], ["Hf", 0.5517, 0.08, 0.8714], ["Hf", 0.4554, 0.2199, 0.0909], ["Hf", 0.3483, 0.8896, 0.9459], ["Al", 0.7179, 0.0601, 0.1285], ["Al", 0.0953, 0.5623, 0.4942], ["O", 0.8387, 0.7702, 0.7083], ["N", 0.3941, 0.5643, 0.2227], ["O", 0.3402, 0.1189, 0.742], ["N", 0.0983, 0.1091, 0.1259], ["Al", 0.2967, 0.5881, 0.9543], ["O", 0.5452, 0.0634, 0.334], ["O", 0.2303, 0.5369, 0.6236], ["Hf", 0.4835, 0.8236, 0.5085], ["Al", 0.8885, 0.4315, 0.0577], ["O", 0.3895, 0.0736, 0.9719], ["O", 0.658, 0.8351, 0.5582], ["O", 0.4477, 0.5382, 0.97], ["Al", 0.8714, 0.6668, 0.3988], ["Al", 0.7873, 0.9291, 0.5249], ["O", 0.5287, 0.6306, 0.5424], ["Al", 0.8765, 0.4045, 0.6759], ["O", 0.3085, 0.9599, 0.2767], ["N", 0.5173, 0.2746, 0.8879], ["Al", 0.0767, 0.1613, 0.4653], ["N", 0.0075, 0.5829, 0.3472], ["O", 0.5795, 0.0882, 0.6868], ["O", 0.191, 0.925, 0.8484], ["O", 0.229, 0.4597, 0.8793], ["Hf", 0.7064, 0.6602, 0.6356], ["Hf", 0.2924, 0.4119, 0.2711], ["O", 0.7241, 0.9115, 0.1905], ["O", 0.17, 0.7663, 0.2832], ["O", 0.5179, 0.8892, 0.853], ["Hf", 0.639, 0.4022, 0.8255], ["O", 0.4015, 0.9868, 0.5252], ["Hf", 0.0694, 0.9602, 0.9944], ["Al", 0.6611, 0.1574, 0.3782], ["N", 0.3311, 0.7054, 0.8384], ["O", 0.8245, 0.0061, 0.6599], ["O", 0.7347, 0.0827, 0.8591], ["O", 0.0007, 0.4672, 0.5945], ["O", 0.0286, 0.1625, 0.6114], ["Hf", 0.3088, 0.3522, 0.5451], ["O", 0.8506, 0.1004, 0.0482], ["Al", 0.4411, 0.1074, 0.6231], ["Al", 0.4847, 0.5831, 0.3745], ["O", 0.0641, 0.6422, 0.7898], ["Al", 0.0209, 0.4125, 0.309], ["N", 0.9981, 0.8441, 0.1458], ["Al", 0.0473, 0.8708, 0.5088], ["O", 0.2299, 0.2007, 0.4599], ["O", 0.2114, 0.6387, 0.0798], ["O", 0.984, 0.3, 0.0201], ["O", 0.172, 0.4346, 0.4145], ["Hf", 0.8332, 0.9254, 0.8173], ["O", 0.001, 0.2553, 0.3634], ["O", 0.9414, 0.5817, 0.0234], ["Hf", 0.1352, 0.1044, 0.7358], ["O", 0.7369, 0.1806, 0.2382], ["O", 0.3463, 0.7616, 0.6141], ["O", 0.5925, 0.0932, 0.0526], ["N", 0.3754, 0.2459, 0.2513], ["Hf", 0.3404, 0.7647, 0.2076], ["O", 0.6246, 0.5611, 0.2987], ["N", 0.8986, 0.8394, 0.438], ["Al", 0.8694, 0.8757, 0.2584], ["O", 0.8104, 0.5372, 0.7539], ["O", 0.1703, 0.1973, 0.8971], ["Al", 0.7253, 0.1378, 0.6435], ["O", 0.9258, 0.0299, 0.2792], ["O", 0.3071, 0.3102, 0.0351], ["O", 0.1046, 0.7213, 0.5465], ["Hf", 0.114, 0.4558, 0.7455], ["O", 0.738, 0.7775, 0.9107], ["O", 0.7879, 0.5817, 0.5024], ["Hf", 0.8696, 0.2201, 0.8905], ["O", 0.4123, 0.4057, 0.7036]]}, "run_times": ["r²SCAN and HSE06 on the channel's crystal in our DFT code (8 atoms): 8 s on 16 vCPUs (Intel Xeon).", "melt, quench and vibrations of the glass with PET-MAD, 6 runs (111 atoms): 2,793 to 2,860 s each on 4 vCPUs (AMD EPYC).", "r²SCAN relaxation of the glass in our DFT code, 6 runs (111 atoms): 184 to 657 s each on 16 vCPUs (Intel Xeon).", "levels of the glass in our DFT code, once with HSE06 and twice with dielectric-dependent PBE0, 6 runs (111 atoms): 548 to 743 s each on 16 vCPUs (Intel Xeon).", "melt and quench of the insulator on the channel with PET-MAD, 10 runs (284 atoms): 650 to 2,319 s each on 16 vCPUs (AMD EPYC, Intel Xeon).", "r²SCAN relaxation of the stack in our DFT code, 10 runs (380 atoms): 240 to 732 s each on 16 vCPUs (Intel Xeon)."]}